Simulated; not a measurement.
{"formula": "Ca2HfS4", "space_group": "Cmmm", "property": "spin–orbit splittings at the band edges", "method": {"name": "r²SCAN with spin–orbit coupling", "program": "dft", "known_error": "In our tests on 11 semiconductors with no atom heavier than tellurium, r²SCAN's split-off energies were typically 5% under the measured ones (in Carrier and Wei, arXiv:cond-mat/0403409), while its gaps are usually too narrow, and its spin splittings have had only one test against measurement (Sakano et al., arXiv:1205.3005)."}, "notes": ["The bands, and so the gap, were made self-consistent with spin–orbit coupling, with no atom moved.", "The crystal has an inversion, which with time reversal keeps every level twofold, so no band's spins are split.", "The remaining notes are on the crystal's structure and ground state.", "The gap in r²SCAN is typically 20 to 30% too narrow, by our tests."], "values": {"r²SCAN_gap_without_the_coupling_eV": 2.08, "r²SCAN_gap_with_the_coupling_eV": 2.06, "valence_top_at": "Γ", "conduction_bottom_at": "Γ", "valence_split_off_energy_eV": 0.13, "valence_spin_splitting_meV": 0, "valence_spin_splitting_coefficient_α_eV_Å": 0, "conduction_spin_splitting_meV": 0, "conduction_spin_splitting_coefficient_α_eV_Å": 0}, "structure": {"cell": {"a": 8.13, "b": 11.184, "c": 3.828}, "sites": [["Ca", "4e", 0.25, 0.25, 0], ["Hf", "2c", 0.5, 0, 0.5], ["S", "4g", 0.286, 0, 0], ["S", "4j", 0, 0.2713, 0.5]], "relaxed_in": "r²SCAN", "starting_structure": "a guess, made by putting other elements into another crystal's structure, and relaxing or resizing it with learned potentials"}, "ground_state": {"method": "r²SCAN", "program": "dft", "energy_above_hull_meV_per_atom": 4, "magnetic_order": "none"}, "notes_on_the_results": {"notes": ["Without the coupling, the valence edge at Γ has three levels within 150 meV. With it, the second pair of levels there lies 108 meV lower than the first, and the third 219 meV lower. That fits one threefold level which the crystal field has split, with a split-off energy of 131 meV, though the levels' orbitals weren't examined.", "Without the coupling, the conduction edge isn't a threefold level that lies clear of the other bands, so it gets no split-off energy."]}, "run_times": {"this_property": ["r²SCAN+SOC single point with band energies (7 atoms, 54 k-points, with a search for the band edges over many further k-points): 8 s on 16 vCPUs (AMD EPYC)."]}}